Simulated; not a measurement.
{"formula": "Sc9In2Al", "space_group": "P4/mmm", "property": "magnetic ground state among collinear orders", "method": {"name": "r²SCAN", "program": "dft", "known_error": "On metals with no moment on V to Ni or in an f shell in our tests, it told rightly whether a magnet has a net moment or is an antiferromagnet in 4 of 7, gave moments to 7 of 18 that have no magnetic order, and made weak magnets' moments several times too large. Its competing phases and elements may have used any of our builds. Put on one zero, their energies agreed within 0.13 meV per atom in nine of ten, but about one magnetic run in fifty ended in another state."}, "notes": ["The moments are spins alone, and a site's is that within a sphere whose radius is about 0.4 of its atom's shortest bond.", "A label such as Sc1 counts that element's sites, in the structure's order.", "The polarisation is averaged over about 0.1 eV.", "r²SCAN can give a metal moments that are too large, or that the real one lacks, and can choose the wrong order."], "caution": "Some of these results are doubtful; see the notes after them.", "values": {"magnetic_order": "ferromagnetic", "kind_of_order_is_decided_in_this_method": true, "net_moment_μB_per_formula_unit": 5.51, "magnetisation_T": 0.24, "site_moments_μB": {"Sc1": 0.48, "Sc2": 0.49, "Sc3": 0.45, "Sc4": 0.44, "In": -0.07, "Al": -0.06}, "spin_polarisation_at_fermi_level_percent": 66, "list_of_orders": [{"order": "parallel spins", "energy_meV_per_magnetic_atom": 0}, {"order": "spins opposed in all of the Sc1–Sc3 pairs at 4.48 Å and none of the Sc1–Sc1 pairs at 4.50 Å (0.5 μB on only 5/9 of the Sc)", "energy_meV_per_magnetic_atom": 12.7}, {"order": "spins opposed in all of the Sc1–Sc1 pairs at 4.50 Å (0.2 μB on only 1/9 of the Sc)", "energy_meV_per_magnetic_atom": 39}]}, "structure": {"cell": {"a": 4.498, "c": 13.493}, "sites": [["Sc", "1a", 0, 0, 0], ["Sc", "2e", 0, 0.5, 0.5], ["Sc", "2g", 0, 0, 0.3319], ["Sc", "4i", 0, 0.5, 0.1623], ["In", "2h", 0.5, 0.5, 0.3317], ["Al", "1c", 0.5, 0.5, 0]], "relaxed_in": "r²SCAN", "starting_structure": "a calculated one from the Alexandria database"}, "ground_state": {"method": "r²SCAN", "program": "dft", "energy_above_hull_meV_per_atom": 24}, "notes_on_the_results": {"notes": ["By their coarse meshes of k-points, the list's energies can be several meV off.", "This is the lowest state found from 20 collinear starts. The list's distances and energies, per Sc, are from rougher runs with fewer k-points, on the structure relaxed from parallel spins. With the two compared states relaxed and with the full k-points, the best other state lies 11.4 meV per Sc higher. The list leaves out the state without moments, which lies at +51."]}}